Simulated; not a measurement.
{"film": "amorphous In–Ga–Zn oxide (In:Ga:Zn = 4:1:1)", "defect": "one or two trapped holes", "method": "Plane-wave PAW DFT in our DFT code, at the one k-point (¼, ¼, ¼) and at the film's own fixed lattice. r²SCAN found the structures, with the middle of a smooth cutoff at 330 eV in the searches and then at 540 eV. HSE06, DD-PBE0 and HISS are single points at those structures, at 510 eV. DD-PBE0 has 1/ε∞ = 0.257 of exact exchange, by the film's calculated ε∞, and HISS is a double range-separated hybrid. An even number of electrons was relaxed without spin, and then tested for a lower magnetic state in r²SCAN, but not in the hybrids. \"HSE06, relaxed\" is no single point, but has each structure converged again in HSE06. At each charge DFT relaxed starting structures about the site. Where a first round of those gave a form of the wanted sort, with an even number of electrons, a learned potential proposed more. The lowest form of that sort was taken, which needn't be the lowest in the cell. Where hops were searched, it then settled, step by step, into any lower minimum that it reaches with its charge kept, either over less than 0.2 eV or, if that minimum is no hop away, by a way no higher than its lowest hop. The film wasn't annealed about it. No atom comes or goes, and charge 0 is the perfect film. At +2 two O are bonded, as a peroxide. The first starts lay within about 3.5 Å of the chosen O, and were followed wherever they relaxed to. At +1 one hole is trapped, within 4.2 Å of the chosen O, and may lie on other atoms. A single hole counts as trapped if two atoms have at least 0.45 of its spin in r²SCAN, by Hirshfeld's moments. r²SCAN tends to spread a hole, and to distort the film too little about it. It may find none where a hybrid would, and the hybrids' single points may bind one too weakly. That, or a missed form, would make the correlation energy U too low. So a hole was also relaxed in HSE06 directly, with the metals pushed back from one O near the defect, and the spin set there. It began from r²SCAN's lowest minimum, or from the form with no hole, and r²SCAN's starts may include its result. In \"HSE06, relaxed\", levels and comparisons between sites take the lower of the two forms, unless that hole went over 4.2 Å away. Where it's over 0.1 eV the lower, those comparisons leave out the other methods' values that involve this charge, as a film's means always do. They leave out those values in every method where HSE06's hole didn't stay at the defect, and r²SCAN's lies over 0.2 eV above one that spread or went elsewhere. A formation energy has the Fermi level at the same method's conduction edge and has Kumagai and Oba's correction for a charge's images. A level (q/q′) is the Fermi level at which those charges' lowest forms tie. Unless they say otherwise, levels are counted from the same method's conduction edge in the perfect cell, with its atoms at rest, so a positive one is in the band. The valence edge is that cell's highest filled level, and a level under it means that the holes would rather be in the band. Two charges' forms may lie at different places, and what is calculated from both then includes the energy of that move. A site that has no such form, as one that traps nothing, has no value. Two sites that lead to one form count once. Each quantity is over the sites that have it in all the methods shown, if there are at least four, and a method that lacks over a fifth of its sites isn't shown. Any groups are by the metals about the defect's anion, or for a level or a filling about the O that was taken out.", "film's_making": "The film is modelled by 7 cubic, periodic and stoichiometric cells of 174 atoms, with no surface and no hydrogen of their own. A learned potential cooled each from a melt, at 10 K/ps from 1,900 to 700 K, at no pressure. 1 more of this film's cells was dropped for beginning to crystallise. r²SCAN relaxed the cells to zero pressure, though a cube keeps a shear stress of about 1 GPa, and aged them: it put a vacancy (neutral, and +2) or a proton at each O, or a hydride beside each metal atom, relaxed, undid that and relaxed again, and kept any form that was over 0.04 eV lower with no O–O or metal–metal bond. A wider search can still find lower ones. A sputtered or ALD film isn't made so, and its structure may differ.", "known_errors": {"levels": "At 30 sites of ten such defects in three compositions, r²SCAN's search was repeated with up to twice the starts and other random shakes. Of their 55 forms, 51 kept their energy within 0.05 eV. The other four differed by 0.3 to 0.5 eV (20 to 35% of r²SCAN's mean gap), two each way, so a search can miss a lower form. In cells four times as large, relaxed again in r²SCAN at the lower cutoff and with no new search, 55 formation energies moved by 0.13 eV, and 39 levels by 0.12 (root mean squares; both about 9% of that gap). Those of charged added O, of two holes and of two trapped electrons moved by up to 0.5. One lone hole spread further there. At the same structures, 16 r²SCAN levels differed in VASP by 0.04 eV, and 47 formation energies by 0.08 (root mean squares; 3 and 6% of that gap). From each method's conduction edge, 27 two-electron levels of added O, and of N, F or Cl in an O's place, lay on average 0.60 eV higher in r²SCAN than in the RPA with G₀W₀'s edge, and 0.42 higher in HSE06 (20 and 14% of G₀W₀'s gap). DD-PBE0's and HISS's differed from the RPA's by 2 and 4% of it (root mean squares)."}, "lab_check": {"levels": "No energy or level of this defect in an amorphous film was compared with a measurement, so those and their trends with composition are unchecked. We found no sound measured energy of a peroxide of In, Ga or Zn. In crystals, the enthalpies of making Li₂O₂, SrO₂ and BaO₂ from their metals' oxides and O₂ were compared with measured ones, at 298 K and with r²SCAN's harmonic modes. HSE06's were too high by 0.29 eV for each added O (a root mean square; 49% of their size), which misses our bar of 0.2 eV, DD-PBE0's by 49%, HISS's by 41% and r²SCAN's by 27%. HSE06's changes between metals were off by 17% of the measured changes, within our bar of 50%. In crystalline β-Ga₂O₃ a spin resonance is put down to a hole that traps itself on one O, though that is disputed. r²SCAN's search found none there, which is a miss. HSE06's direct relaxation was added after that, and so doesn't count, but traps one, with its level 0.14 eV (3% of the gap) over the valence edge. HSE06's gap of amorphous InGaZnO₄ is 21% under measured ones, and DD-PBE0's and HISS's are 8 to 9% over."}, "density_g/cm³": 6.37, "sites": "7 in 7 cells, each an O that was chosen for having the largest share of its cell's highest filled level in r²SCAN", "of_which_are_in_a_lower_form_of_their_cell,_to_which_the_defect_led,_and_needn't_be_typical": 1, "mean_gap_eV": {"r²SCAN": 1.18, "HSE06": 2.21, "DD-PBE0": 2.96, "HISS": 3.1, "HSE06, relaxed": 2.28}, "sites_with_a_form_from_r²SCAN's_search,_by_charge": {"+2": 7, "+1": 7}, "the level (+2/0) from the conduction edge, in eV": {"sites": 7, "mean": {"r²SCAN": -1.11, "HSE06": -1.25, "DD-PBE0": -1.58, "HISS": -1.7, "HSE06, relaxed": -1.28}, "standard_deviation": {"r²SCAN": 0.07, "HSE06": 0.08, "DD-PBE0": 0.08, "HISS": 0.12, "HSE06, relaxed": 0.07}, "least": {"r²SCAN": -1.19, "HSE06": -1.32, "DD-PBE0": -1.66, "HISS": -1.81, "HSE06, relaxed": -1.35}, "most": {"r²SCAN": -1.0, "HSE06": -1.08, "DD-PBE0": -1.41, "HISS": -1.47, "HSE06, relaxed": -1.14}}, "the level (+2/+1) from the conduction edge, in eV": {"sites": 7, "mean": {"HSE06, relaxed": -0.91}, "standard_deviation": {"HSE06, relaxed": 0.21}, "least": {"HSE06, relaxed": -1.27}, "most": {"HSE06, relaxed": -0.62}}, "the level (+1/0) from the conduction edge, in eV": {"sites": 7, "mean": {"HSE06, relaxed": -1.66}, "standard_deviation": {"HSE06, relaxed": 0.13}, "least": {"HSE06, relaxed": -1.83}, "most": {"HSE06, relaxed": -1.44}}, "the level (+2/0) over the valence edge, in eV": {"sites": 7, "mean": {"r²SCAN": 0.06, "HSE06": 0.96, "DD-PBE0": 1.38, "HISS": 1.41, "HSE06, relaxed": 1.0}, "standard_deviation": {"r²SCAN": 0.06, "HSE06": 0.09, "DD-PBE0": 0.09, "HISS": 0.14, "HSE06, relaxed": 0.09}, "least": {"r²SCAN": 0.0, "HSE06": 0.86, "DD-PBE0": 1.27, "HISS": 1.18, "HSE06, relaxed": 0.9}, "most": {"r²SCAN": 0.16, "HSE06": 1.1, "DD-PBE0": 1.52, "HISS": 1.6, "HSE06, relaxed": 1.13}}, "the level (+2/+1) over the valence edge, in eV": {"sites": 7, "mean": {"HSE06, relaxed": 1.37}, "standard_deviation": {"HSE06, relaxed": 0.18}, "least": {"HSE06, relaxed": 1.08}, "most": {"HSE06, relaxed": 1.58}}, "the level (+1/0) over the valence edge, in eV": {"sites": 7, "mean": {"HSE06, relaxed": 0.62}, "standard_deviation": {"HSE06, relaxed": 0.19}, "least": {"HSE06, relaxed": 0.37}, "most": {"HSE06, relaxed": 0.91}}, "the correlation energy U, which is the second electron's level less the first's, in eV": {"sites": 7, "mean": {"HSE06, relaxed": -0.75}, "standard_deviation": {"HSE06, relaxed": 0.33}, "least": {"HSE06, relaxed": -1.06}, "most": {"HSE06, relaxed": -0.17}}, "the formation energy at charge +2, in eV": {"sites": 7, "mean": {"r²SCAN": 2.22, "HSE06": 2.49, "DD-PBE0": 3.16, "HISS": 3.4, "HSE06, relaxed": 2.56}, "standard_deviation": {"r²SCAN": 0.14, "HSE06": 0.16, "DD-PBE0": 0.16, "HISS": 0.24, "HSE06, relaxed": 0.15}, "least": {"r²SCAN": 1.99, "HSE06": 2.17, "DD-PBE0": 2.83, "HISS": 2.93, "HSE06, relaxed": 2.27}, "most": {"r²SCAN": 2.37, "HSE06": 2.64, "DD-PBE0": 3.31, "HISS": 3.62, "HSE06, relaxed": 2.7}}, "the formation energy at charge +1, in eV": {"sites": 7, "mean": {"HSE06, relaxed": 1.66}, "standard_deviation": {"HSE06, relaxed": 0.13}, "least": {"HSE06, relaxed": 1.44}, "most": {"HSE06, relaxed": 1.83}}}